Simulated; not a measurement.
{"formula": "ScHBrCl", "space_group": "P6_3mc", "property": "relaxed structure and formation energy", "method": {"name": "r²SCAN+rVV10", "program": "dft", "known_error": "On layered crystals in our tests, it missed measured formation enthalpies by 0.08 eV per atom and volumes by 1.9% on average. Its competing phases and elements may have used any of our builds. Put on one zero, their energies agreed within 0.13 meV per atom in nine of ten, but about one magnetic run in fifty ended in another state."}, "notes": ["A learned potential took the relaxation's first steps, and DFT finished it. No distortion of lower symmetry was looked for, except any that an order of spins or orbitals brings, so the crystal may be unstable against one.", "The hull is built from a list of measured and predicted phases of these elements, in the same method. Most of those were relaxed by a learned potential and then loosely by DFT, which in a few left the potential's cell as it was.", "In our tests the cohesive energies of 22 transition metals missed by 0.4 eV per atom on average, and a compound carries its elements' errors in proportion.", "The formation energy leaves out zero-point energy, which matters with so much hydrogen.", "Our list of phases has no other structure of this formula, so none was compared.", "The gap of a halide in r²SCAN+rVV10 is typically 25 to 35% too narrow, by our tests."], "values": {"formation_energy_eV_per_atom": -1.712, "energy_above_hull_meV_per_atom": 4, "cohesive_energy_eV_per_atom": 4.05, "band_gap_eV": 3.11, "gap_is_direct": false, "least_direct_gap_eV": 3.2, "density_g_per_cm3": 3.72, "volume_Å3_per_atom": 17.99, "magnetic_order": "none", "dimensions_of_bonding": 2, "is_polar": true, "nearest_neighbours_Å": {"Sc–H": 2.04, "Sc–Cl": 2.64, "H–Br": 2.74}, "neighbours": {"Sc": "3 H at 2.04 Å, 3 Cl at 2.64 Å and 3 Br at 2.76 Å", "H": "3 Sc at 2.04 Å", "Br": "3 H at 2.74 Å and 3 Sc at 2.76 Å", "Cl": "3 Sc at 2.64 Å"}, "shortest_distances_of_other_pairs_Å": {"Sc–Sc": 3.53}, "lowest_mixture_of_other_formulas": [{"formula": "ScHBr2", "space_group": "P6_3/mmc", "share_of_atoms": 0.5, "formation_energy_eV_per_atom": -1.528, "structure_is_from": "OQMD"}, {"formula": "ScHCl2", "space_group": "P6_3/mmc", "share_of_atoms": 0.5, "formation_energy_eV_per_atom": -1.904, "structure_is_from": "OQMD"}], "energy_above_that_mixture_meV_per_atom": 4}, "structure": {"cell": {"a": 3.528, "c": 13.355}, "sites": [["Sc", "2a", 0, 0, 0], ["H", "2b", "1/3", "2/3", 0.0021], ["Br", "2b", "1/3", "2/3", 0.6391], ["Cl", "2b", "1/3", "2/3", 0.3748]], "relaxed_in": "r²SCAN+rVV10", "before_relaxation": {"source": "a calculated one from the Open Quantum Materials Database", "space_group": "P6_3mc", "cell": {"a": 3.544, "c": 13.746}, "sites": [["Sc", "2a", 0, 0, 0], ["H", "2b", "1/3", "2/3", 0.0036], ["Br", "2b", "1/3", "2/3", 0.6358], ["Cl", "2b", "1/3", "2/3", 0.3779]]}}, "notes_on_the_results": {"notes": ["Through its 3 H, 3 Br and 3 Cl, Sc shares faces with 6 Sc.", "The strongest bonds, judged by their lengths, form layers, and the shortest contact between those is Br–Cl at 3.75 Å.", "The formation energy is relative to hcp Sc (ferromagnetic in r²SCAN+rVV10, unlike the real metal; the moments lower that metal by about 40 meV per Sc atom), H₂ molecules, solid Br₂ and Cl₂ molecules.", "No moments survive from a start with parallel spins.", "The band gap is indirect, from Γ to a point near k = (0.13, 0.08, 0). The least direct gap lies at a point near k = (0.06, 0.01, 0). Here k is in the reciprocal axes of the conventional cell."]}, "run_times": {"relaxation_and_ground_state": ["The learned potential PET-MAD, first guess at the structure, which DFT may not use (8 atoms): 13 s on 4 vCPUs (AMD EPYC).", "r²SCAN+rVV10 single point (8 atoms, 98 k-points, spin-polarised): 9 s on 4 vCPUs (AMD EPYC).", "r²SCAN+rVV10 relaxation (8 atoms, 98 k-points, 7 steps): 18 s on 4 vCPUs (Intel Xeon).", "r²SCAN+rVV10 relaxation (8 atoms, 363 k-points, 2 steps): 6 s on 16 vCPUs (AMD EPYC).", "r²SCAN+rVV10 single point with band energies, 3 runs (8 atoms, 98 k-points): from 6 s (bands at 14 k-points) to 17 s (bands at 53 k-points) on 4 vCPUs, summing to 35 s.", "Together these used 6.6 vCPU-minutes."]}}